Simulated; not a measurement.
{"formula": "Cd2Si2AsP3", "space_group": "C2", "property": "point defect", "of": {"defect": "Nb on Si's site"}, "method": {"name": "HSE06 supercell at one k-point, with the atoms held where r²SCAN left them after a search in PBEsol, and corrected for its size", "program": "VASP 6.6.1, with our DFT code for the band gap and the permittivities, and pydefect 0.10.1 for the correction", "known_error": "Twenty donors' levels were 0.13 eV from measured ones on average, but the eight deeper than 0.1 eV were 0.3 off and the worst 1.2."}, "notes": ["Charges from +1 to −3 were calculated, in a supercell of 48 atoms whose images lie 10.5 Å apart. There, at one mean-value k-point, away from Γ, VASP relaxed 19 defect structures with PBEsol, and then, with r²SCAN, the best at each charge that the defect held. A relaxation stops, often at its first step in the second functional, once it is predicted to gain under 4 meV more in the first or 8 meV in the second, and that gain is counted. One that runs out of steps may have up to 50 meV left. The size correction (after Kumagai and Oba) uses a static permittivity of 12.1 to 12.8 by axis.", "Where Nb has a partly filled d or f shell, its levels are less sure, since its structures and spins come from semilocal functionals, and a hybrid too can misplace such a shell.", "Each charge's spin was chosen at a k-point that splits degenerate levels, and in PBEsol unless another came close there, so a higher one may be the true one. Only the nearest neighbours are listed, so longer bonds may be left out.", "The remaining notes are on the crystal's structure and ground state.", "The gap in r²SCAN is typically 20 to 30% too narrow, by our tests."], "values": {"host_band_gap_eV": 1.91, "stable_charges": [1, 0, -1], "transition_levels": [{"charges": "+1/0", "above_valence_band_eV": 0.66, "below_conduction_band_eV": 1.25}, {"charges": "0/-1", "above_valence_band_eV": 1.53, "below_conduction_band_eV": 0.38}]}, "structure": {"cell": {"a": 12.007, "b": 5.73, "c": 5.77, "beta": 118.15}, "sites": [["Cd", "4c", 0.1289, 0, 0.8713], ["Si", "4c", 0.1271, 0.4871, 0.3822], ["As", "2a", 0, 0.7016, 0], ["P", "2b", 0, 0.2861, 0.5], ["P", "4c", 0.2497, 0.2394, 0.2969]], "relaxed_in": "r²SCAN", "starting_structure": "a calculated one from the Open Quantum Materials Database"}, "ground_state": {"method": "r²SCAN", "program": "our DFT code", "energy_above_hull_meV_per_atom": 3, "magnetic_order": "none"}, "notes_on_the_results": {"notes": ["VASP then ran HSE06 on three of the defect's structures and on the perfect cell, with the atoms held. Those are the states that were stable in r²SCAN or might become so, with any other spin that lay lowest in PBEsol but that neither of the two could hold, and the hybrid hasn't tested any other charge. The valence-band top is the perfect cell's highest level, moved by r²SCAN's step from its k-point to the true top, and the gap of 1.9 eV is HSE06's by our DFT code.", "As the Fermi level rises through the gap, the defect's charge goes from +1 to 0, then −1. (+1/0) lies 0.66 eV above the valence-band top and 1.25 eV below the conduction-band bottom. (0/−1) lies 1.53 eV above the valence-band top and 0.38 eV below the conduction-band bottom.", "Counting from the valence-band top, the study from r²SCAN's energies, in the same gap, has (+1/0) at 0.77 eV; (0/−1) at 1.56 eV.", "At a charge of +1, it has 3 P at 2.40 Å and 1 As at 2.48 Å, where Si had 3 P at 2.26 Å and 1 As at 2.35 Å. At a charge of 0, with one unpaired electron and 84% of the atoms' spin on one Nb, it has 3 P at 2.42 Å and 1 As at 2.50 Å, where Si had 3 P at 2.26 Å and 1 As at 2.35 Å. At a charge of −1, with two unpaired electrons and 84% of the atoms' spin on one Nb, it has 3 P at 2.43 Å and 1 As at 2.50 Å, where Si had 3 P at 2.26 Å and 1 As at 2.35 Å."]}, "run_times": {"this_property": ["Our DFT code, r²SCAN single point (8 atoms, 60 k-points): 8 s on 4 vCPUs (AMD EPYC).", "Our DFT code, HSE06 single point with band energies (8 atoms, 60 k-points, bands at 5 k-points): 96 s on 16 vCPUs (AMD EPYC).", "Our DFT code, r²SCAN single point with band energies (8 atoms, 5×5×5 k-mesh, bands at 4 k-points): 11 s on 4 vCPUs (AMD EPYC).", "Our DFT code, r²SCAN DFPT Γ-point phonons, permittivity and Born charges with their ground state (8 atoms, 96 k-points, further k-points of its own for the field's response): 45 s on 16 vCPUs (AMD EPYC).", "pydefect, finite-size charge corrections, 23 runs: 2 to 3 s each on 4 vCPUs, summing to 52 s.", "Its runs, timed or not, include those on the perfect crystal, and the semilocal search for the defect's structures."]}}